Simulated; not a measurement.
{"formula": "Nb4W3Mo4", "space_group": "C2/m", "property": "electric field gradients and quadrupole couplings", "method": {"name": "r²SCAN", "program": "dft", "known_error": "In our tests on 74 crystals, 83 quadrupole couplings of various elements lay typically 10% from the measured ones, and within 25% four times in five, though small ones can be far off."}, "notes": ["The gradients are for atoms at rest. Vzz is the tensor's principal value of largest size. A coupling is the size of eQVzz/h, for the isotope's tabulated quadrupole moment Q (Stone, IAEA, INDC(NDS)-0833, 2021). A site's number counts its element's sites in the structure's order.", "Spin–orbit coupling is left out, which can move the gradients at and beside W. In our tests it moved some heavy elements' by next to nothing, and Bi's in Bi₂Se₃ by over half.", "We haven't compared a gradient at W1 and W2 with measurement, so the known error doesn't cover it."], "caution": "Some of these results are doubtful; see the notes after them.", "values": {"sites": {"Nb1": {"Vzz_1e21_V_per_m2": 2.14, "asymmetry": 0.65, "Vzz_axis": "towards a neighbouring Nb", "isotope": "93Nb", "quadrupole_coupling_size_MHz": 16.6, "highest_NQR_line_MHz": 2.67}, "Nb2": {"Vzz_1e21_V_per_m2": 2.61, "asymmetry": 0.21, "Vzz_axis": "at 50° to its shortest bond (to W)", "isotope": "93Nb", "quadrupole_coupling_size_MHz": 20.2, "highest_NQR_line_MHz": 3.36}, "W1": {"Vzz_1e21_V_per_m2": -7.68, "asymmetry": 0.45}, "W2": {"Vzz_1e21_V_per_m2": -3.86, "asymmetry": 0.22}, "Mo1": {"Vzz_1e21_V_per_m2": null}, "Mo2": {"Vzz_1e21_V_per_m2": 0.67, "asymmetry": 0.95, "isotope": "95Mo", "quadrupole_coupling_size_MHz": 0.354, "highest_NQR_line_MHz": 0.095}}}, "structure": {"cell": {"a": 28.792, "b": 4.527, "c": 2.78, "beta": 93.64}, "sites": [["Nb", "4i", 0.1824, 0, 0.4599], ["Nb", "4i", 0.4539, 0, 0.6334], ["W", "2a", 0, 0, 0], ["W", "4i", 0.3632, 0, 0.9193], ["Mo", "4i", 0.0917, 0, 0.7291], ["Mo", "4i", 0.273, 0, 0.1786]], "relaxed_in": "r²SCAN", "starting_structure": "a calculated one from the Alexandria database"}, "ground_state": {"method": "r²SCAN", "program": "dft", "energy_above_hull_meV_per_atom": 41, "magnetic_order": "none"}, "notes_on_the_results": {"notes": ["In 10²¹ V/m², Vzz comes out as −0.21 (asymmetry 0.41) at Mo1. That isn't given as a value, since it changes much with the k-points.", "By Löwdin's projections, Nb1's d orbitals hold 4.34 electrons, and dxy + dx²−y² − (dxz + dyz)/2 − dz² is −0.05, with z along the axis of Vzz; Nb2's d orbitals hold 4.37 electrons, and dxy + dx²−y² − (dxz + dyz)/2 − dz² is −0.05, with z along the axis of Vzz. These counts move charge from anions to cations, so they compare only between sites with like neighbours, and to about 0.03 electron. A positive imbalance makes Vzz more positive, but uneven p orbitals, which aren't counted, often outweigh it.", "At W1, W2 and Mo2, a coarser mesh of k-points may change the gradient by up to a quarter, or by 0.04 × 10²¹ V/m² where it is small.", "Where the asymmetry is near 1, Vzz's sign and axis say little."]}, "run_times": {"this_property": ["r²SCAN single point with electric field gradients, 2 runs (11 atoms): 14 s (504 k-points) and 17 s (1,080 k-points) on 16 vCPUs.", "r²SCAN single point (11 atoms, 504 k-points): 21 s on 16 vCPUs (AMD EPYC).", "Together these used 14 vCPU-minutes."]}}